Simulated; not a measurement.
{"series": "A free film of tetragonal (P4₂/nmc) ZrO2 with (110) faces, at its crystal's own lattice, with 2 × (O replaced by 2 F) on each face of the cell", "what_changes": "the thickness", "about": "These values are gathered from the members' own records, and the series may have further members that aren't given here. A pair of members is compared in the methods that have both. The methods disagree on it if two put it in opposite orders, each by more than any stated margin, and it's otherwise too close to tell if one is within that margin. Signs are counted likewise. A percentage is null where the mean size is within the margin. Agreement between methods doesn't show that they're right.", "quantities": [{"quantity": "the mean surface energy of its two faces, against free HF and H2O at 0 K, in J/m²", "methods_and_checks": ["Single points, in VASP unless another code is named, on r²SCAN+rVV10 structures that the learned potential PET-MAD searched, at 0 K with static nuclei. One-shot HSE06 is HSE06's energy and levels on r²SCAN+rVV10's orbitals, without self-consistency. It hasn't been checked against measurements. A search with twice the effort, from another seed, found a lower form, by over 0.02 J/m², in 3 of 34 films with an ending or moved ions that keep their phase. The largest gain was 0.09 J/m², or 8% of their mean surface energy. The records give the forms so found, but a film with no such start may have missed as much."], "members": [{"member": "2 layers", "note": "It has left its phase, as it was cut."}, {"member": "4 layers", "note": "It has left its phase, as it was cut."}, {"member": "6 layers", "note": "A film that we count as having left this phase is 0.14 J/m² lower in r²SCAN+rVV10. Any faces with which it leaves its phase are passed over, so its faces needn't be those that it has at other thicknesses. The bare film that its change counts from is only metastable, 0.54 J/m² over one that has left the phase, in r²SCAN+rVV10.", "r²SCAN+rVV10": -1.321, "r²SCAN": -1.47, "PBEsol": -1.233, "LDA": -1.383, "one-shot HSE06": -1.355, "HSE06": -1.357}, {"member": "8 layers", "note": "A film that we count as having left this phase is 0.16 J/m² lower in r²SCAN+rVV10. Any faces with which it leaves its phase are passed over, so its faces needn't be those that it has at other thicknesses. The bare film that its change counts from is only metastable, 0.48 J/m² over one that has left the phase, in r²SCAN+rVV10.", "r²SCAN+rVV10": -1.323, "r²SCAN": -1.478, "PBEsol": -1.246, "LDA": -1.394, "one-shot HSE06": -1.374, "HSE06": -1.378}], "agreement": {"margin": 0.02, "all methods": {"on_each_member's_sign": {"agree": 2, "disagree": 0}, "on_each_pair's_order": {"agree": 0, "disagree": 0, "too_close_to_tell": 1}}, "r²SCAN against r²SCAN+rVV10": {"on_each_member's_sign": {"agree": 2, "disagree": 0}, "on_each_pair's_order": {"agree": 0, "disagree": 0, "too_close_to_tell": 1}, "mean_difference": -0.152, "mean_absolute_difference_as_percent_of_the_mean_size": 11.5, "mean_absolute_difference_in_changes_between_members_as_percent_of_their_mean_size": null}, "PBEsol against r²SCAN+rVV10": {"on_each_member's_sign": {"agree": 2, "disagree": 0}, "on_each_pair's_order": {"agree": 0, "disagree": 0, "too_close_to_tell": 1}, "mean_difference": 0.0825, "mean_absolute_difference_as_percent_of_the_mean_size": 6.2, "mean_absolute_difference_in_changes_between_members_as_percent_of_their_mean_size": null}, "LDA against r²SCAN+rVV10": {"on_each_member's_sign": {"agree": 2, "disagree": 0}, "on_each_pair's_order": {"agree": 0, "disagree": 0, "too_close_to_tell": 1}, "mean_difference": -0.0665, "mean_absolute_difference_as_percent_of_the_mean_size": 5.0, "mean_absolute_difference_in_changes_between_members_as_percent_of_their_mean_size": null}, "one-shot HSE06 against r²SCAN+rVV10": {"on_each_member's_sign": {"agree": 2, "disagree": 0}, "on_each_pair's_order": {"agree": 0, "disagree": 0, "too_close_to_tell": 1}, "mean_difference": -0.0425, "mean_absolute_difference_as_percent_of_the_mean_size": 3.2, "mean_absolute_difference_in_changes_between_members_as_percent_of_their_mean_size": null}, "HSE06 against r²SCAN+rVV10": {"on_each_member's_sign": {"agree": 2, "disagree": 0}, "on_each_pair's_order": {"agree": 0, "disagree": 0, "too_close_to_tell": 1}, "mean_difference": -0.0455, "mean_absolute_difference_as_percent_of_the_mean_size": 3.4, "mean_absolute_difference_in_changes_between_members_as_percent_of_their_mean_size": null}}}, {"quantity": "the film's energy over the compound's usual crystal, against free HF and H2O at 0 K, in meV per cation", "methods_and_checks": ["Single points, in VASP unless another code is named, on r²SCAN+rVV10 structures that the learned potential PET-MAD searched, at 0 K with static nuclei. One-shot HSE06 is HSE06's energy and levels on r²SCAN+rVV10's orbitals, without self-consistency. It hasn't been checked against measurements. A search with twice the effort, from another seed, found a lower form, by over 0.02 J/m², in 3 of 34 films with an ending or moved ions that keep their phase. The largest gain was 0.09 J/m², or 8% of their mean surface energy. The records give the forms so found, but a film with no such start may have missed as much."], "members": [{"member": "2 layers", "note": "It has left its phase, as it was cut.", "r²SCAN+rVV10": -1146.7, "r²SCAN": -1236.8, "PBEsol": -1043.6, "LDA": -1197.9, "one-shot HSE06": -1126.7, "HSE06": -1130.3}, {"member": "4 layers", "note": "It has left its phase, as it was cut.", "r²SCAN+rVV10": -540.7, "r²SCAN": -588.2, "PBEsol": -502.5, "LDA": -595.0, "one-shot HSE06": -544.2, "HSE06": -546.1}, {"member": "6 layers", "note": "A film that we count as having left this phase is 0.14 J/m² lower in r²SCAN+rVV10. Any faces with which it leaves its phase are passed over, so its faces needn't be those that it has at other thicknesses. The bare film that its change counts from is only metastable, 0.54 J/m² over one that has left the phase, in r²SCAN+rVV10.", "r²SCAN+rVV10": -302.7, "r²SCAN": -324.9, "PBEsol": -260.6, "LDA": -325.8, "one-shot HSE06": -276.4, "HSE06": -278.2}, {"member": "8 layers", "note": "A film that we count as having left this phase is 0.16 J/m² lower in r²SCAN+rVV10. Any faces with which it leaves its phase are passed over, so its faces needn't be those that it has at other thicknesses. The bare film that its change counts from is only metastable, 0.48 J/m² over one that has left the phase, in r²SCAN+rVV10.", "r²SCAN+rVV10": -212.1, "r²SCAN": -225.3, "PBEsol": -178.5, "LDA": -232.9, "one-shot HSE06": -187.1, "HSE06": -189.0}], "agreement": {"margin": 3.0, "all methods": {"on_each_member's_sign": {"agree": 4, "disagree": 0}, "on_each_pair's_order": {"agree": 6, "disagree": 0}}, "r²SCAN against r²SCAN+rVV10": {"on_each_member's_sign": {"agree": 4, "disagree": 0}, "on_each_pair's_order": {"agree": 6, "disagree": 0}, "mean_difference": -43.2, "mean_absolute_difference_as_percent_of_the_mean_size": 7.9, "mean_absolute_difference_in_changes_between_members_as_percent_of_their_mean_size": 8.4}, "PBEsol against r²SCAN+rVV10": {"on_each_member's_sign": {"agree": 4, "disagree": 0}, "on_each_pair's_order": {"agree": 6, "disagree": 0}, "mean_difference": 54.3, "mean_absolute_difference_as_percent_of_the_mean_size": 9.9, "mean_absolute_difference_in_changes_between_members_as_percent_of_their_mean_size": 7.0}, "LDA against r²SCAN+rVV10": {"on_each_member's_sign": {"agree": 4, "disagree": 0}, "on_each_pair's_order": {"agree": 6, "disagree": 0}, "mean_difference": -37.4, "mean_absolute_difference_as_percent_of_the_mean_size": 6.8, "mean_absolute_difference_in_changes_between_members_as_percent_of_their_mean_size": 4.2}, "one-shot HSE06 against r²SCAN+rVV10": {"on_each_member's_sign": {"agree": 4, "disagree": 0}, "on_each_pair's_order": {"agree": 6, "disagree": 0}, "mean_difference": 17.0, "mean_absolute_difference_as_percent_of_the_mean_size": 3.4, "mean_absolute_difference_in_changes_between_members_as_percent_of_their_mean_size": 3.1}, "HSE06 against r²SCAN+rVV10": {"on_each_member's_sign": {"agree": 4, "disagree": 0}, "on_each_pair's_order": {"agree": 6, "disagree": 0}, "mean_difference": 14.7, "mean_absolute_difference_as_percent_of_the_mean_size": 3.2, "mean_absolute_difference_in_changes_between_members_as_percent_of_their_mean_size": 3.2}}}, {"quantity": "the film's gap, in eV", "methods_and_checks": ["Single points, in VASP unless another code is named, on r²SCAN+rVV10 structures that the learned potential PET-MAD searched, at 0 K with static nuclei. One-shot HSE06 is HSE06's energy and levels on r²SCAN+rVV10's orbitals, without self-consistency. The crystals' ionisation energies in HSE06, one-shot or self-consistent, against 9 from photoemission on oxides and GaN: 7% off on average (our mark is 10%), and 3 are too large in size; the changes between them are 71% off (mark 50%), and 24 of 27 go the right way. This missed our marks. A search with twice the effort, from another seed, found a lower form, by over 0.02 J/m², in 3 of 34 films with an ending or moved ions that keep their phase. The largest gain was 0.09 J/m², or 8% of their mean surface energy. The records give the forms so found, but a film with no such start may have missed as much. One-shot gaps are wider than self-consistent ones by 10% in TiO2, 32% in CeO2, and within 5% of them in our other compounds that had both."], "members": [{"member": "2 layers", "note": "It has left its phase, as it was cut.", "r²SCAN+rVV10": 4.65, "one-shot HSE06": 5.91, "HSE06": 5.81}, {"member": "4 layers", "note": "It has left its phase, as it was cut.", "r²SCAN+rVV10": 4.43, "one-shot HSE06": 5.64, "HSE06": 5.55}, {"member": "6 layers", "note": "A film that we count as having left this phase is 0.14 J/m² lower in r²SCAN+rVV10. Any faces with which it leaves its phase are passed over, so its faces needn't be those that it has at other thicknesses. The bare film that its change counts from is only metastable, 0.54 J/m² over one that has left the phase, in r²SCAN+rVV10.", "r²SCAN+rVV10": 4.61, "one-shot HSE06": 5.87, "HSE06": 5.76}, {"member": "8 layers", "note": "A film that we count as having left this phase is 0.16 J/m² lower in r²SCAN+rVV10. Any faces with which it leaves its phase are passed over, so its faces needn't be those that it has at other thicknesses. The bare film that its change counts from is only metastable, 0.48 J/m² over one that has left the phase, in r²SCAN+rVV10.", "r²SCAN+rVV10": 4.46, "one-shot HSE06": 5.71, "HSE06": 5.6}], "agreement": {"margin": 0.05, "all methods": {"on_each_member's_sign": {"agree": 4, "disagree": 0}, "on_each_pair's_order": {"agree": 4, "disagree": 0, "too_close_to_tell": 2}}, "one-shot HSE06 against r²SCAN+rVV10": {"on_each_member's_sign": {"agree": 4, "disagree": 0}, "on_each_pair's_order": {"agree": 4, "disagree": 0, "too_close_to_tell": 2}, "mean_difference": 1.24, "mean_absolute_difference_as_percent_of_the_mean_size": 27.4, "mean_absolute_difference_in_changes_between_members_as_percent_of_their_mean_size": 19.8}, "HSE06 against r²SCAN+rVV10": {"on_each_member's_sign": {"agree": 4, "disagree": 0}, "on_each_pair's_order": {"agree": 4, "disagree": 0, "too_close_to_tell": 2}, "mean_difference": 1.14, "mean_absolute_difference_as_percent_of_the_mean_size": 25.2, "mean_absolute_difference_in_changes_between_members_as_percent_of_their_mean_size": 16.0}}}, {"quantity": "the crystal's ionisation energy through the film's faces, as their mean, in eV", "methods_and_checks": ["Single points, in VASP unless another code is named, on r²SCAN+rVV10 structures that the learned potential PET-MAD searched, at 0 K with static nuclei. One-shot HSE06 is HSE06's energy and levels on r²SCAN+rVV10's orbitals, without self-consistency. The crystals' ionisation energies in HSE06, one-shot or self-consistent, against 9 from photoemission on oxides and GaN: 7% off on average (our mark is 10%), and 3 are too large in size; the changes between them are 71% off (mark 50%), and 24 of 27 go the right way. This missed our marks. A search with twice the effort, from another seed, found a lower form, by over 0.02 J/m², in 3 of 34 films with an ending or moved ions that keep their phase. The largest gain was 0.09 J/m², or 8% of their mean surface energy. The records give the forms so found, but a film with no such start may have missed as much. One-shot gaps are wider than self-consistent ones by 10% in TiO2, 32% in CeO2, and within 5% of them in our other compounds that had both."], "members": [{"member": "2 layers", "note": "It has left its phase, as it was cut."}, {"member": "4 layers", "note": "It has left its phase, as it was cut."}, {"member": "6 layers", "note": "A film that we count as having left this phase is 0.14 J/m² lower in r²SCAN+rVV10. Any faces with which it leaves its phase are passed over, so its faces needn't be those that it has at other thicknesses. The bare film that its change counts from is only metastable, 0.54 J/m² over one that has left the phase, in r²SCAN+rVV10.", "r²SCAN+rVV10": 8.24, "one-shot HSE06": 8.97, "HSE06": 9.01}, {"member": "8 layers", "note": "A film that we count as having left this phase is 0.16 J/m² lower in r²SCAN+rVV10. Any faces with which it leaves its phase are passed over, so its faces needn't be those that it has at other thicknesses. The bare film that its change counts from is only metastable, 0.48 J/m² over one that has left the phase, in r²SCAN+rVV10.", "r²SCAN+rVV10": 8.21, "one-shot HSE06": 8.93, "HSE06": 8.97}], "agreement": {"margin": 0.05, "all methods": {"on_each_member's_sign": {"agree": 2, "disagree": 0}, "on_each_pair's_order": {"agree": 0, "disagree": 0, "too_close_to_tell": 1}}, "one-shot HSE06 against r²SCAN+rVV10": {"on_each_member's_sign": {"agree": 2, "disagree": 0}, "on_each_pair's_order": {"agree": 0, "disagree": 0, "too_close_to_tell": 1}, "mean_difference": 0.725, "mean_absolute_difference_as_percent_of_the_mean_size": 8.8, "mean_absolute_difference_in_changes_between_members_as_percent_of_their_mean_size": null}, "HSE06 against r²SCAN+rVV10": {"on_each_member's_sign": {"agree": 2, "disagree": 0}, "on_each_pair's_order": {"agree": 0, "disagree": 0, "too_close_to_tell": 1}, "mean_difference": 0.765, "mean_absolute_difference_as_percent_of_the_mean_size": 9.3, "mean_absolute_difference_in_changes_between_members_as_percent_of_their_mean_size": null}}}, {"quantity": "the energy of the change from the bare film, against free HF and H2O at 0 K, in eV for each (O replaced by 2 F)", "methods_and_checks": ["Single points, in VASP unless another code is named, on r²SCAN+rVV10 structures that the learned potential PET-MAD searched, at 0 K with static nuclei. One-shot HSE06 is HSE06's energy and levels on r²SCAN+rVV10's orbitals, without self-consistency. It hasn't been checked against measurements. A search with twice the effort, from another seed, found a lower form, by over 0.02 J/m², in 3 of 34 films with an ending or moved ions that keep their phase. The largest gain was 0.09 J/m², or 8% of their mean surface energy. The records give the forms so found, but a film with no such start may have missed as much."], "members": [{"member": "2 layers", "note": "It has left its phase, as it was cut.", "r²SCAN+rVV10": -3.621, "r²SCAN": -3.541, "PBEsol": -3.228, "LDA": -3.592, "one-shot HSE06": -3.385, "HSE06": -3.384}, {"member": "4 layers", "note": "It has left its phase, as it was cut.", "r²SCAN+rVV10": -3.147, "r²SCAN": -3.068, "PBEsol": -2.839, "LDA": -3.239, "one-shot HSE06": -2.938, "HSE06": -2.939}, {"member": "6 layers", "note": "A film that we count as having left this phase is 0.14 J/m² lower in r²SCAN+rVV10. Any faces with which it leaves its phase are passed over, so its faces needn't be those that it has at other thicknesses. The bare film that its change counts from is only metastable, 0.54 J/m² over one that has left the phase, in r²SCAN+rVV10.", "r²SCAN+rVV10": -2.855, "r²SCAN": -2.761, "PBEsol": -2.524, "LDA": -2.918, "one-shot HSE06": -2.593, "HSE06": -2.594}, {"member": "8 layers", "note": "A film that we count as having left this phase is 0.16 J/m² lower in r²SCAN+rVV10. Any faces with which it leaves its phase are passed over, so its faces needn't be those that it has at other thicknesses. The bare film that its change counts from is only metastable, 0.48 J/m² over one that has left the phase, in r²SCAN+rVV10.", "r²SCAN+rVV10": -2.776, "r²SCAN": -2.684, "PBEsol": -2.465, "LDA": -2.869, "one-shot HSE06": -2.531, "HSE06": -2.534}], "agreement": {"margin": 0.03, "all methods": {"on_each_member's_sign": {"agree": 4, "disagree": 0}, "on_each_pair's_order": {"agree": 6, "disagree": 0}}, "r²SCAN against r²SCAN+rVV10": {"on_each_member's_sign": {"agree": 4, "disagree": 0}, "on_each_pair's_order": {"agree": 6, "disagree": 0}, "mean_difference": 0.0862, "mean_absolute_difference_as_percent_of_the_mean_size": 2.8, "mean_absolute_difference_in_changes_between_members_as_percent_of_their_mean_size": 2.0}, "PBEsol against r²SCAN+rVV10": {"on_each_member's_sign": {"agree": 4, "disagree": 0}, "on_each_pair's_order": {"agree": 6, "disagree": 0}, "mean_difference": 0.336, "mean_absolute_difference_as_percent_of_the_mean_size": 10.8, "mean_absolute_difference_in_changes_between_members_as_percent_of_their_mean_size": 9.7}, "LDA against r²SCAN+rVV10": {"on_each_member's_sign": {"agree": 4, "disagree": 0}, "on_each_pair's_order": {"agree": 6, "disagree": 0}, "mean_difference": -0.0548, "mean_absolute_difference_as_percent_of_the_mean_size": 2.2, "mean_absolute_difference_in_changes_between_members_as_percent_of_their_mean_size": 14.0}, "one-shot HSE06 against r²SCAN+rVV10": {"on_each_member's_sign": {"agree": 4, "disagree": 0}, "on_each_pair's_order": {"agree": 6, "disagree": 0}, "mean_difference": 0.238, "mean_absolute_difference_as_percent_of_the_mean_size": 7.7, "mean_absolute_difference_in_changes_between_members_as_percent_of_their_mean_size": 5.9}, "HSE06 against r²SCAN+rVV10": {"on_each_member's_sign": {"agree": 4, "disagree": 0}, "on_each_pair's_order": {"agree": 6, "disagree": 0}, "mean_difference": 0.237, "mean_absolute_difference_as_percent_of_the_mean_size": 7.6, "mean_absolute_difference_in_changes_between_members_as_percent_of_their_mean_size": 5.8}}}, {"quantity": "the mean surface stress, in N/m", "methods_and_checks": ["Single points, in VASP unless another code is named, on r²SCAN+rVV10 structures that the learned potential PET-MAD searched, at 0 K with static nuclei. One-shot HSE06 is HSE06's energy and levels on r²SCAN+rVV10's orbitals, without self-consistency. It hasn't been checked against measurements. A search with twice the effort, from another seed, found a lower form, by over 0.02 J/m², in 3 of 34 films with an ending or moved ions that keep their phase. The largest gain was 0.09 J/m², or 8% of their mean surface energy. The records give the forms so found, but a film with no such start may have missed as much."], "members": [{"member": "2 layers", "note": "It has left its phase, as it was cut."}, {"member": "4 layers", "note": "It has left its phase, as it was cut."}, {"member": "6 layers", "note": "A film that we count as having left this phase is 0.14 J/m² lower in r²SCAN+rVV10. Any faces with which it leaves its phase are passed over, so its faces needn't be those that it has at other thicknesses. The bare film that its change counts from is only metastable, 0.54 J/m² over one that has left the phase, in r²SCAN+rVV10.", "r²SCAN+rVV10": -1.58}, {"member": "8 layers", "note": "A film that we count as having left this phase is 0.16 J/m² lower in r²SCAN+rVV10. Any faces with which it leaves its phase are passed over, so its faces needn't be those that it has at other thicknesses. The bare film that its change counts from is only metastable, 0.48 J/m² over one that has left the phase, in r²SCAN+rVV10.", "r²SCAN+rVV10": -2.14}]}]}